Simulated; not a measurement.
{"formula": "ScFeGa", "space_group": "C2/m", "property": "relaxed structure and formation energy", "method": {"name": "r²SCAN", "program": "dft", "known_error": "On magnetic metals in our tests, it missed measured formation enthalpies by 0.08 eV per atom and volumes by 2% on average. Its competing phases and elements may have used any of our builds. Put on one zero, their energies agreed within 0.13 meV per atom in nine of ten, but about one magnetic run in fifty ended in another state."}, "notes": ["The hull is built from a list of measured and predicted phases of these elements, in the same method. Most of those were relaxed by a learned potential and then loosely by DFT, which in a few left the potential's cell as it was.", "In our tests the cohesive energies of 22 transition metals missed by 0.4 eV per atom on average, and a compound carries its elements' errors in proportion.", "The states at the Fermi level are averaged over about 0.1 eV.", "The formation energy is relative to hcp Sc (ferromagnetic in r²SCAN, unlike the real metal; the moments lower that metal by about 40 meV per Sc atom), ferromagnetic bcc Fe and α-Ga.", "r²SCAN puts the magnetic metals Cr, Fe and Co too low in energy beside many of their compounds, so one that has been made can seem unstable, most of all where that element is among its competing phases. In our tests, the formation energies of CoSb, Co₂P, Zr₂Co, HfCo₂, FeGe, FeSi and Cr₃Si lay about 0.1 to 0.2 eV per atom above measured ones, but those of Pt's alloys with Cr or Fe (CrPt₃, FePt, FePt₃ and Fe₃Pt) lay about as far below.", "r²SCAN can give a metal moments that are too large, or that the real one lacks, and can choose the wrong order."], "caution": "Some of these results are doubtful; see the notes after them.", "structure": {"cell": {"a": 9.751, "b": 4.182, "c": 6.513, "beta": 131.27}, "sites": [["Sc", "4i", 0.0482, 0, 0.2941], ["Fe", "4i", 0.3478, 0, 0.9024], ["Ga", "4i", 0.3298, 0, 0.2777]], "relaxed_in": "r²SCAN", "before_relaxation": {"source": "a guess, made by putting other elements into another crystal's structure, and relaxing or resizing it with learned potentials", "space_group": "C2/m", "cell": {"a": 9.899, "b": 4.121, "c": 6.677, "beta": 131.22}, "sites": [["Sc", "4i", 0.0486, 0, 0.2928], ["Fe", "4i", 0.346, 0, 0.9113], ["Ga", "4i", 0.3331, 0, 0.2801]]}}, "values": {"formation_energy_eV_per_atom": -0.315, "energy_above_hull_meV_per_atom": 141, "cohesive_energy_eV_per_atom": 4.16, "band_gap_eV": 0.0, "states_at_fermi_level_per_eV_per_atom": 0.65, "unenhanced_sommerfeld_coefficient_mJ_per_K2_per_mol_of_atoms": 1.53, "density_g_per_cm3": 5.67, "volume_Å3_per_atom": 16.64, "magnetic_order": "ferromagnetic", "kind_of_order_is_decided_in_this_method": false, "net_moment_μB_per_formula_unit": 1.82, "dimensions_of_bonding": 3, "is_polar": false, "nearest_neighbours_Å": {"Fe–Fe": 2.33, "Fe–Ga": 2.46, "Sc–Ga": 2.82}, "neighbours": {"Sc": "6 Ga at 2.82 to 3.06 Å, 6 Fe at 2.85 to 3.17 Å and 4 Sc (1 at 3.29, 1 at 3.38 and 2 at 3.62 Å)", "Fe": "1 Fe at 2.33 Å, 3 Ga (2 at 2.46 and 1 at 2.56 Å) and 6 Sc at 2.85 to 3.17 Å", "Ga": "3 Fe (2 at 2.46 and 1 at 2.56 Å), 1 Ga at 2.59 Å and 6 Sc at 2.82 to 3.06 Å"}, "lowest_mixture_of_other_formulas": [{"formula": "ScGa", "space_group": "Cmcm", "share_of_atoms": 0.667, "formation_energy_eV_per_atom": -0.683, "structure_is_from": "the Materials Project"}, {"formula": "Fe", "share_of_atoms": 0.333}], "energy_above_that_mixture_meV_per_atom": 141}, "notes_on_the_results": {"notes": ["DFT reaches this structure both by itself and after a learned potential has taken the relaxation's first steps. No distortion of lower symmetry was looked for, except any that an order of spins or orbitals brings, so the crystal may be unstable against one.", "Another structure of this formula, one built by analogy with a form of ScFeAl, in space group Amm2, lies 104 meV per atom below the crystal. That structure has a formation energy of −0.419 eV per atom and 15.8 Å³ per atom, and is listed with 12 atoms in its primitive cell. On its own mesh of k-points, that structure's gap is zero in r²SCAN.", "The relaxed crystal is itself among the listed phases, one built by analogy with a form of ScNiGa.", "The magnetic order is undecided, since the lowest states are too close to rank with confidence."]}, "run_times": {"relaxation_and_ground_state": ["The learned potential PET-OMat, first guess at the structure, which DFT may not use (6 atoms): 7 s on 4 vCPUs (AMD EPYC).", "r²SCAN single point, 3 runs (6 atoms, spin-polarised): from 30 s (96 k-points) to 79 s (480 k-points, light settings) on 4 vCPUs (Intel Xeon), summing to 2.4 min.", "r²SCAN relaxation, 8 runs (spin-polarised): from 9 s (6 atoms, 160 k-points, 6 steps) to 48 s (12 atoms, 216 k-points, 7 steps) on 16 vCPUs, summing to 3.5 min.", "r²SCAN single point, 6 runs: from 13 s (6 atoms, 480 k-points, light settings) to 46 s (6 atoms, 480 k-points, spin-polarised, light settings) on 4 vCPUs (Intel Xeon), summing to 2.6 min.", "r²SCAN single point, 16 runs (spin-polarised): from 6 s (12 atoms, 240 k-points, light settings) to 63 s (12 atoms, 576 k-points) on 16 vCPUs, summing to 5.5 min.", "r²SCAN single point with band energies (6 atoms, 1,152 k-points, bands at 641 k-points, spin-polarised): 29 s on 16 vCPUs (Intel Xeon).", "Together these used 2.9 vCPU-hours."]}}